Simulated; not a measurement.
{"formula": "ZnGa2Te4", "space_group": "I-4", "property": "point defect", "of": {"defect": "interstitial H"}, "method": {"name": "DD-RSH-CAM supercell at one k-point, with the atoms held where r²SCAN+rVV10 left them after a search in PBEsol, and corrected for its size", "program": "VASP 6.6.1, with our DFT code for the band gap and the permittivities, and pydefect 0.10.1 for the correction", "known_error": "Hydrogen's levels were 0.13 eV from measured ones on average in eight semiconductors."}, "notes": ["Charges from +1 to −1 were calculated, in a supercell of 56 atoms whose images lie 11.9 Å apart. There, at one mean-value k-point, away from Γ, VASP relaxed ten defect structures with PBEsol, and then, with r²SCAN+rVV10, the best at each charge that the defect held. A relaxation stops, often at its first step in the second functional, once it is predicted to gain under 4 meV more in the first or 8 meV in the second, and that gain is counted. One that runs out of steps may have up to 50 meV left. The size correction (after Kumagai and Oba) uses a static permittivity of 11.4 to 11.9 by axis.", "Only its likeliest places were calculated, so a lower one may have been missed. Only the nearest neighbours are listed, so longer bonds may be left out.", "The remaining notes are on the crystal's structure and ground state.", "The gap in r²SCAN+rVV10 is typically 20 to 30% too narrow, by our tests.", "With spin–orbit coupling a gap in r²SCAN+rVV10 is usually too narrow, so it needn't be nearer the real one than the gap without."], "values": {"host_band_gap_eV": 1.97, "stable_charges": [1, -1], "transition_levels": [{"charges": "+1/-1", "above_valence_band_eV": 1.18, "below_conduction_band_eV": 0.79}]}, "structure": {"cell": {"a": 5.971, "c": 11.811}, "sites": [["Zn", "2a", 0, 0, 0], ["Ga", "2b", 0, 0, 0.5], ["Ga", "2c", 0, 0.5, 0.25], ["Te", "8g", 0.2327, 0.2645, 0.6335]], "relaxed_in": "r²SCAN+rVV10", "starting_structure": "a calculated one from the Materials Project"}, "ground_state": {"method": "r²SCAN+rVV10", "program": "our DFT code", "energy_above_hull_meV_per_atom": 0, "magnetic_order": "none"}, "notes_on_the_results": {"notes": ["VASP then ran DD-RSH-CAM on three of the defect's structures and on the perfect cell, with the atoms held. Those are the states that were stable in r²SCAN or might become so, and the hybrid hasn't tested any other charge. The valence-band top is the perfect cell's highest level, moved by r²SCAN's step from its k-point to the true top, and the gap of 2.0 eV is DD-RSH-CAM's by our DFT code. These values leave out spin–orbit coupling, which narrows the ground state's gap by 0.27 eV. DD-RSH-CAM's share of exact exchange falls from 100% at short range to 11% at long range, which is the inverse of the crystal's electronic permittivity, and is half way between at 0.4 Å.", "As the Fermi level rises through the gap, the defect's charge goes from +1 to −1. (+1/−1) lies 1.18 eV above the valence-band top and 0.79 eV below the conduction-band bottom. It takes more than one electron at once (negative U), and there the charge 0 lies 0.60 eV higher.", "Counting from the valence-band top, the study from r²SCAN+rVV10's energies, in HSE06's gap of 1.8 eV, has (+1/−1) at 1.00 eV. That puts (+1/−1) 0.80 eV below HSE06's conduction-band bottom.", "At a charge of +1, it has 1 Te at 1.70 Å. At a charge of −1, it has 1 Ga at 1.60 Å, and one Ga atom has moved 1.0 Å towards it."]}, "run_times": {"this_property": ["Our DFT code, r²SCAN DFPT permittivity and Born charges with their ground state (7 atoms, 75 k-points, 7×7×7 k-mesh for the density and further k-points of its own for the field's response): 2.4 min on 4 vCPUs (Intel Xeon 6975P-C).", "Our DFT code, RPA@r²SCAN dielectric matrix at one q-point with its ground state (7 atoms, 4 k-points, 878 empty bands, 150 eV screening cutoff): 18 s on 16 vCPUs (AMD EPYC).", "Our DFT code, DD-RSH-CAM single point (7 atoms, 75 k-points): 63 s on 16 vCPUs (AMD EPYC).", "Our DFT code, DD-RSH-CAM's screened stand-in single point with band energies (7 atoms, 75 k-points, bands at 4 k-points): 98 s on 16 vCPUs (AMD EPYC).", "Our DFT code, r²SCAN single point, 2 runs (7 atoms): 6 s (4×4×4 k-mesh) and 13 s (200 k-points) on 4 vCPUs.", "Our DFT code, r²SCAN single point with band energies, 2 runs (7 atoms, 4×4×4 k-mesh): 8 s (bands at 27 k-points) and 18 s (bands at 62 k-points) on 4 vCPUs.", "Our DFT code, HSE06 single point with band energies (7 atoms, 75 k-points, bands at 4 k-points): 1.8 min on 16 vCPUs (AMD EPYC).", "Our DFT code, r²SCAN single point with band energies (7 atoms, 5×5×5 k-mesh, bands at 4 k-points): 9 s on 4 vCPUs (AMD EPYC).", "Our DFT code, r²SCAN DFPT Γ-point phonons, permittivity and Born charges with their ground state (7 atoms, 75 k-points, 7×7×7 k-mesh for the density and further k-points of its own for the field's response): 65 s on 16 vCPUs (AMD EPYC).", "pydefect, finite-size charge corrections, 15 runs: 2 to 3 s each on 4 vCPUs, summing to 35 s.", "Its runs, timed or not, include those on the perfect crystal, and the semilocal search for the defect's structures."]}}